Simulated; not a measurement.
{"formula": "LaAuO2", "space_group": "R-3m", "property": "elastic stiffness", "method": {"name": "r²SCAN, from the stresses under strains of about 1% with the atoms relaxed, at 0 K", "program": "dft", "known_error": "In our tests of r²SCAN on semiconductors and insulators without moments, the bulk modulus was typically 6% from the measured one (167 crystals), and the shear modulus 4%, mostly too high (57)."}, "notes": ["The constants are the independent ones, in Voigt's notation, with x along a and y in the plane of a and b.", "The first three moduli are a polycrystal's, as Hill's means of Reuss's and Voigt's bounds, and they give the sound speeds and the Debye temperature. The hydrostatic bulk modulus is a single crystal's, in the limit of zero pressure. The minimum conductivity is Cahill's estimate of what vibrations alone would carry in the same solid fully disordered, at high temperature, and isn't the crystal's.", "An elastically stable crystal can still have unstable vibrations.", "The values leave out spin–orbit coupling.", "The remaining notes are on the crystal's structure and ground state.", "In our tests on compounds of Rh, Ir, Pd, Pt or Au with oxygen or a halogen, the gap in r²SCAN was typically 30 to 50% narrower than HSE06's, which may itself be too wide.", "With spin–orbit coupling a gap in r²SCAN is usually too narrow, so it needn't be nearer the real one than the gap without."], "caution": "Some of these results are doubtful; see the notes after them.", "structure": {"cell": {"a": 3.882, "c": 17.834}, "sites": [["La", "3a", 0, 0, 0], ["Au", "3b", 0, 0, 0.5], ["O", "6c", 0, 0, 0.3878]], "relaxed_in": "r²SCAN", "starting_structure": "a calculated one from the Alexandria database"}, "values": {"bulk_modulus_GPa": 106, "shear_modulus_GPa": 19.6, "young_modulus_GPa": 55.3, "poisson_ratio": 0.41, "elastically_stable": true, "elastic_constants_GPa": {"C11": 153, "C12": 67.0, "C13": 79.4, "C33": 205, "C44": 4.5, "C14": 0.0}, "density_g_per_cm3": 7.88, "hydrostatic_bulk_modulus_GPa": 104, "bulk_modulus_bounds_GPa": [104, 107], "shear_modulus_bounds_GPa": [9.7, 29.5], "universal_anisotropy_index": 10, "bulk_over_shear_modulus": 5.39, "young_moduli_along_x_y_z_GPa": [112, 112, 147], "linear_compressibilities_along_x_y_z_per_TPa": [3.85, 3.85, 1.9], "longitudinal_sound_speed_km_per_s": 4.09, "transverse_sound_speed_km_per_s": 1.58, "mean_sound_speed_km_per_s": 1.79, "debye_temperature_K": 198, "minimum_lattice_thermal_conductivity_W_per_m_K": 0.56}, "ground_state": {"method": "r²SCAN", "program": "dft", "energy_above_hull_meV_per_atom": 62, "magnetic_order": "none"}, "notes_on_the_results": {"notes": ["The crystal is so anisotropic that its polycrystal's shear modulus, and what follows from that, is only a rough guide."]}, "run_times": {"this_property": ["r²SCAN relaxation in a fixed cell for the elastic constants, 5 runs (4 atoms, 256 k-points): from 6 s (1 step) to 19 s (4 steps) on 4 vCPUs (Intel Xeon), summing to 69 s."]}}